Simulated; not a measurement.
{"formula": "ZrCrAl6", "space_group": "P4/mmm", "property": "plasma frequency and Fermi velocity", "method": {"name": "r²SCAN", "program": "The DFT code and BoltzTraP2 26.3.1", "known_error": "In our tests on 28 metals, its plasma frequencies missed the measured ones by 13% in the median and were mostly too high, most of all in the magnets Fe and FeSn, at 1.7 and 2.6 times the measured."}, "notes": ["BoltzTraP2 interpolated the bands from 400 irreducible k-points. The sums over the Fermi surface are at 300 K, without spin–orbit coupling. The plasma frequency is Drude's, unscreened. All electrons are taken to have one mean free path λ, which isn't calculated. Correlations that make electrons heavier are left out.", "These are the figures of the magnetic order that is given, and can change much with that order.", "The remaining notes are on the crystal's structure and ground state.", "r²SCAN puts the magnetic metals Cr, Fe and Co too low in energy beside many of their compounds, so one that has been made can seem unstable, most of all where that element is among its competing phases.", "r²SCAN can give a metal moments that are too large, or that the real one lacks, and can choose the wrong order."], "caution": "The crystal's structure or ground state is in some doubt; see the notes after the results.", "values": {"plasma_frequency_eV": 4.21, "rms_fermi_velocity_1e5_m_per_s": 5.73, "resistivity_times_mean_free_path_1e-16_ohm_m2": 17.0, "lowest_plasma_frequency_eV": 3.48, "highest_plasma_frequency_eV": 4.53, "resistivity_times_mean_free_path_along_best_axis_1e-16_ohm_m2": 15.1, "resistivity_times_mean_free_path_along_worst_axis_1e-16_ohm_m2": 22.9, "spin_polarisation_of_current_percent": -26}, "structure": {"cell": {"a": 3.897, "c": 8.471}, "sites": [["Zr", "1a", 0, 0, 0], ["Cr", "1d", 0.5, 0.5, 0.5], ["Al", "1b", 0, 0, 0.5], ["Al", "1c", 0.5, 0.5, 0], ["Al", "4i", 0, 0.5, 0.2634]], "relaxed_in": "r²SCAN", "starting_structure": "a guess, made by putting other elements into a structure that a learned potential had relaxed, and scaling its cell"}, "ground_state": {"method": "r²SCAN", "program": "dft", "energy_above_hull_meV_per_atom": 29, "magnetic_order": "ferromagnetic", "kind_of_order_is_decided_in_this_method": false}, "notes_on_the_results": {"notes": ["The plasma frequency is 4.53 eV in the ab plane and 3.48 along c, with a root mean square of 4.21.", "The resistivity times λ is 15.1 × 10⁻¹⁶ Ω m² in the ab plane and 22.9 along c, with a harmonic mean of 17.0.", "The mean plasma frequency is 2.57 eV for the majority spin and 3.33 eV for the minority spin, which add in squares. In these sums the two spins have 0.12 and 0.21 states per eV and atom, with root-mean-square velocities of 5.84 and 5.67 × 10⁵ m/s. With one relaxation time, the current's spin polarisation is 26%, in favour of the minority spin.", "The remaining notes are on the crystal's structure and ground state.", "The magnetic order is undecided, since the lowest states are too close to rank with confidence."]}, "run_times": {"this_property": ["r²SCAN single point with band energies, 5 runs (8 atoms, 648 k-points, spin-polarised): from 9 s (bands at 164 k-points) to 14 s (bands at 320 k-points) on 16 vCPUs (AMD EPYC), summing to 59 s.", "BoltzTraP2, band interpolation and Boltzmann transport, 3 runs (8 atoms, 9 bands): from 8 s (72 irreducible k-points) to 10 s (400 irreducible k-points) on 4 vCPUs (AMD EPYC), summing to 27 s.", "Together these used 18 vCPU-minutes."]}}